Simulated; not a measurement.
{"formula": "CaY2Cu9", "space_group": "R-3m", "property": "optical response and colour of a metal", "method": {"name": "r²SCAN", "program": "dft", "known_error": "In our tests on 21 metals, its reflectance near 633 nm missed the measured one by 4 percentage points in the median, but by 19 to 28 in copper, TiN and AuAl₂, and in an earlier test by 38 in VN."}, "notes": ["The spectrum is that of independent particles, without local fields or spin–orbit coupling. The free electrons' damping isn't calculated, but taken as 0.1 eV. The transitions between bands are smeared by 0.1 eV, and their lifetimes, which would smooth peaks and dips, are left out.", "A reflectance is a flat surface's at normal incidence, and the colour is that of its mirror reflection in daylight. They and ε are means over polarisations. The film is free-standing and has that mean ε, and the sunlight is AM1.5G. The sphere is far smaller than the wavelength, and a value for a range is a mean over photon energy.", "r²SCAN puts the filled d bands of Cu too high, so any transitions from them begin too low, in a true metal by some tenths of an eV.", "The lowest plasmon is taken as the first energy at which ε₁ rises through zero with an ε₂ under 2, or under 5 if that zero is sharp. The strongest peak of energy loss can lie far higher. Over 8 eV ε₁ often grazes zero, so the plasmon can be many eV wide, and another zero could have counted. Its energy hasn't been tested against measurement."], "structure": {"cell": {"a": 5.123, "c": 24.81}, "sites": [["Ca", "3a", 0, 0, 0], ["Y", "6c", 0, 0, 0.141], ["Cu", "3b", 0, 0, 0.5], ["Cu", "6c", 0, 0, 0.3324], ["Cu", "18h", 0.1663, 0.8337, 0.4151]], "relaxed_in": "r²SCAN", "starting_structure": "a calculated one from the Alexandria database"}, "values": {"unscreened_plasma_energy_of_free_electrons_eV": 4.06, "polarisation_of_plasmon_and_onset": "none, as they are those of the mean ε", "lowest_plasmon_eV": 12.05, "interband_onset_eV": null, "reflectance_percent": {"450 nm": 53, "550 nm": 65, "633 nm": 68, "650 nm": 69}, "permittivity_at_633_nm": {"ε1": -11, "ε2": 13}, "interband_ε2": {"0.5 eV": 122, "0.75 eV": 73, "1 eV": 43, "1.25 eV": 29, "1.5 eV": 20, "2 eV": 13, "3 eV": 7.9, "5 eV": 5.7}, "plasmonic_quality_−ε1/ε2_at_633_nm": 0.83, "colour_CIELAB": {"L*": 84, "a*": -1, "b*": 9, "C*": 9}, "sunlight_absorbed_by_an_opaque_piece_percent": 30, "daylight_through_a_10_nm_film_percent": 33, "width_of_hyperbolic_range_eV": 0.0, "absorption_of_a_small_sphere_in_water_um2_per_um3": {"400 to 700 nm": 25, "700 to 1350 nm": 3.7}, "mean_interband_ε2_from_800_to_2500_nm": 52}, "ground_state": {"method": "r²SCAN", "program": "dft", "energy_above_hull_meV_per_atom": 40, "magnetic_order": "none"}, "notes_on_the_results": {"notes": ["With the transitions between bands, the lowest plasmon lies at 12.05 eV, where the mean ε₁ rises through zero and ε₂, with the free electrons' part, is 1.3.", "The mean ε₂ of the transitions between bands is already over 1 at 0.3 eV, the lowest energy that is looked at, so no onset is given. A clear window, in which it stays under 1 just above the plasmon, is looked for only where the plasmon lies under 5 eV.", "At 633 nm, depending on the polarisation, it reflects 69% across c and 66% along c, a contrast of 3 points.", "The absorption of a small sphere of it in water has no strong, clear peak between 0.5 and 5 eV, but rises to 83 μm² per μm³ by 5 eV. The sphere's plasmon needs ε₁ near −3.5 and a small ε₂."]}, "run_times": {"this_property": ["r²SCAN single point with independent-particle optics (12 atoms, 392 k-points, 175 bands, k·p interpolation between the k-points): 99 s on 4 vCPUs (AMD EPYC)."]}}